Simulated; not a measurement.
{"formula": "RbKAuAs", "space_group": "Ama2", "property": "spin–orbit splittings at the band edges", "method": {"name": "r²SCAN with spin–orbit coupling", "program": "dft", "known_error": "In our tests on 11 semiconductors with no atom heavier than tellurium, r²SCAN's split-off energies were typically 5% under the measured ones (in Carrier and Wei, arXiv:cond-mat/0403409), while its gaps are usually too narrow, and its spin splittings have had only one test against measurement (Sakano et al., arXiv:1205.3005)."}, "notes": ["The bands, and so the gap, were made self-consistent with spin–orbit coupling, with no atom moved.", "Coordinates of k are in the reciprocal axes of the conventional cell.", "The remaining notes are on the crystal's structure and ground state.", "The gap in r²SCAN+rVV10 is typically 20 to 30% too narrow, by our tests."], "structure": {"cell": {"a": 6.271, "b": 7.652, "c": 10.105}, "sites": [["Rb", "4b", 0.25, 0.1518, 0], ["K", "4b", 0.25, 0.1527, 0.3421], ["Au", "4a", 0, 0, 0.6751], ["As", "4b", 0.25, 0.2545, 0.6686]], "relaxed_in": "r²SCAN+rVV10", "starting_structure": "a calculated one from the Open Quantum Materials Database"}, "values": {"r²SCAN_gap_without_the_coupling_eV": 1.27, "r²SCAN_gap_with_the_coupling_eV": 1.18, "valence_top_at": "near k = (0.04, 0, 0)", "conduction_bottom_at": "near k = (0, 0.04, 0)", "valence_spin_splitting_meV": 5, "valence_spin_splitting_coefficient_α_eV_Å": 0.07, "conduction_spin_splitting_meV": 15, "conduction_spin_splitting_coefficient_α_eV_Å": 0.22}, "ground_state": {"method": "r²SCAN+rVV10", "program": "dft", "energy_above_hull_meV_per_atom": 6, "magnetic_order": "none"}, "notes_on_the_results": {"notes": ["Without the coupling, neither edge is a threefold level that lies clear of the other bands, so no split-off energy is given.", "Spins at the valence edge: the band's two branches lie 5.3 meV apart. The edge lies 0.042 Å⁻¹ from Γ, where time reversal makes them meet, and 2.1 meV higher than the band there. Near Γ they part by 2αk, with a linear coefficient α of 0.07 eV Å along [1 0 0], 0.06 along [0 1 0], and next to nothing at right angles to both. The spins turn the opposite way to k as k goes round the point, in Dresselhaus's pattern. Their component along any one axis makes up at most 59% of their squared length, with each direction of k weighted by its splitting squared. Rashba's pattern makes up 1% of the spins' squared length, with the same weights.", "Spins at the conduction edge: the band's two branches lie 15 meV apart. The edge lies 0.034 Å⁻¹ from Γ, where time reversal makes them meet, and 3.2 meV lower than the band there. Near Γ they part by 2αk, with a linear coefficient α of 0.22 eV Å along [0 1 0] and next to nothing across it. The spins keep mostly to one axis, along [1 0 0]. Their component along it makes up 99% of their squared length, with each direction of k weighted by its splitting squared. Rashba's pattern makes up 39% of the spins' squared length, with the same weights."]}, "run_times": {"this_property": ["r²SCAN single point, 2 runs (8 atoms): 13 s (36 k-points) and 25 s (150 k-points) on 4 vCPUs (Intel Xeon).", "r²SCAN single point with band energies, 2 runs (8 atoms, 36 k-points): 15 s (bands at 4 k-points) and 34 s (bands at 70 k-points) on 4 vCPUs (Intel Xeon).", "r²SCAN+SOC single point with band energies (8 atoms, 36 k-points, with a search for the band edges over many further k-points): 98 s on 16 vCPUs (Intel Xeon).", "Together these used 32 vCPU-minutes."]}}